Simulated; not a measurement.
{"formula": "Co2NbSn", "space_group": "Fm-3m", "property": "plasma frequency and Fermi velocity", "method": {"name": "r²SCAN", "program": "The DFT code and BoltzTraP2 26.3.1", "known_error": "In our tests on 28 metals, its plasma frequencies missed the measured ones by 13% in the median and were mostly too high, most of all in the magnets Fe and FeSn, at 1.7 and 2.6 times the measured."}, "notes": ["BoltzTraP2 interpolated the bands from 1992 irreducible k-points. The sums over the Fermi surface are at 300 K, without spin–orbit coupling. The plasma frequency is Drude's, unscreened. All electrons are taken to have one mean free path λ, which isn't calculated. Correlations that make electrons heavier are left out.", "These are the figures of the magnetic order that is given, and can change much with that order.", "The remaining notes are on the crystal's structure and ground state.", "r²SCAN puts the magnetic metals Cr, Fe and Co too low in energy beside many of their compounds, so one that has been made can seem unstable, most of all where that element is among its competing phases.", "r²SCAN can give a metal moments that are too large, or that the real one lacks, and can choose the wrong order."], "structure": {"cell": {"a": 6.161}, "sites": [["Co", "8c", 0.25, 0.25, 0.25], ["Nb", "4a", 0, 0, 0], ["Sn", "4b", 0.5, 0.5, 0.5]], "relaxed_in": "r²SCAN", "starting_structure": "a calculated one from the Open Quantum Materials Database"}, "values": {"plasma_frequency_eV": 3.26, "rms_fermi_velocity_1e5_m_per_s": 4.18, "resistivity_times_mean_free_path_1e-16_ohm_m2": 20.3, "spin_polarisation_of_current_percent": 96}, "ground_state": {"method": "r²SCAN", "program": "dft", "energy_above_hull_meV_per_atom": 95, "magnetic_order": "ferromagnetic"}, "notes_on_the_results": {"notes": ["The mean plasma frequency is 3.23 eV for the majority spin and 0.45 eV for the minority spin, which add in squares. In these sums the two spins have 0.33 and 0.01 states per eV and atom, with root-mean-square velocities of 4.23 and 2.89 × 10⁵ m/s. With one relaxation time, the current's spin polarisation is 96%, in favour of the majority spin.", "The remaining notes are on the crystal's structure and ground state.", "The crystal's relaxation began in space group Pmma with 16 atoms in the primitive cell, and ended within 0.03 Å of the higher symmetry of space group Fm-3m."]}, "run_times": {"this_property": ["r²SCAN single point with band energies (4 atoms, 15×15×15 k-mesh, bands at 126 k-points, spin-polarised): 33 s on 4 vCPUs (AMD EPYC).", "r²SCAN single point with band energies, 7 runs (4 atoms, 15×15×15 k-mesh, spin-polarised): from 10 s (bands at 320 k-points) to 17 s (bands at 996 k-points) on 16 vCPUs (AMD EPYC), summing to 99 s.", "BoltzTraP2, band interpolation and Boltzmann transport, 4 runs (4 atoms): from 7 s (4 bands, 126 irreducible k-points) to 34 s (4 bands, 1,992 irreducible k-points) on 4 vCPUs (AMD EPYC), summing to 58 s.", "Together these used 32 vCPU-minutes."]}}